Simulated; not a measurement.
{"formula": "Cs4GeTe6", "space_group": "P2_1/c", "property": "relaxed structure and formation energy", "method": {"name": "r²SCAN+rVV10", "program": "dft"}, "notes": ["The values with spin–orbit coupling rest on a further run, with no atom moved. All the others leave it out.", "The hull is built from a list of measured and predicted phases of these elements, in the same method. Most of those were relaxed by a learned potential and then loosely by DFT, which in a few left the potential's cell as it was.", "A label such as Cs1 counts that element's sites, in the structure's order.", "The formation energy is relative to bcc Cs, diamond Ge and trigonal Te.", "Our list of phases has no other structure of this formula, so none was compared.", "The gap in r²SCAN+rVV10 is typically 20 to 30% too narrow, by our tests."], "values": {"formation_energy_eV_per_atom": -0.876, "energy_above_hull_meV_per_atom": 0, "cohesive_energy_eV_per_atom": 2.89, "band_gap_eV": 1.23, "gap_is_direct": false, "least_direct_gap_eV": 1.24, "density_g_per_cm3": 4.77, "volume_Å3_per_atom": 43.32, "magnetic_order": "none", "formation_energy_with_spin_orbit_eV_per_atom": -0.874, "band_gap_with_spin_orbit_eV": 1.19, "least_direct_gap_with_spin_orbit_eV": 1.2, "dimensions_of_bonding": 3, "is_polar": false, "nearest_neighbours_Å": {"Ge–Te": 2.56, "Te–Te": 2.76, "Cs–Te": 3.78}, "neighbours": {"Cs1": "9 Te at 3.78 to 4.65 Å and 1 Cs at 4.36 Å [2 more Te at 5.28 to 5.32 Å]", "Cs2": "7 Te at 3.84 to 4.16 Å, 1 Ge at 3.93 Å and 1 Cs at 4.13 Å", "Cs3": "8 Te at 3.80 to 4.23 Å and 1 Ge at 4.15 Å [1 more Te at 4.65 Å]", "Cs4": "8 Te at 3.86 to 4.16 Å and 1 Cs at 4.09 Å [1 more Te at 4.88 Å]", "Ge": "4 Te at 2.56 to 2.64 Å [GeTe₄ tetrahedron, angles 98 to 122°]", "Te1 and Te5": "1 Ge at 2.63 to 2.64 Å, 1 Te at 2.76 to 2.80 Å (Ge–Te–Te 105°) and 4 Cs at 3.82 to 3.98 Å", "Te2": "2 Te at 2.80 and 3.26 Å (146° apart) and 5 Cs at 3.78 to 4.08 Å", "Te3": "1 Ge at 2.56 Å and 7 Cs at 3.93 to 4.65 Å", "Te4": "1 Ge at 2.57 Å and 6 Cs at 3.86 to 4.23 Å", "Te6": "1 Te at 2.76 Å and 6 Cs at 3.80 to 4.14 Å"}, "lowest_mixture_of_other_formulas": [{"formula": "Cs2GeTe4", "space_group": "Pnma", "share_of_atoms": 0.382, "formation_energy_eV_per_atom": -0.727, "structure_is_from": "the Materials Project"}, {"formula": "Cs2Te3", "space_group": "Cmc2_1", "share_of_atoms": 0.364, "formation_energy_eV_per_atom": -0.924, "structure_is_from": "the Materials Project"}, {"formula": "Cs3GeTe3", "space_group": "C2/c", "share_of_atoms": 0.255, "formation_energy_eV_per_atom": -1.011, "structure_is_from": "the Materials Project"}], "energy_above_that_mixture_meV_per_atom": -5}, "measured": ["Measured on Cs4GeTe6 (monoclinic): density 4.73 g/cm³ (X-ray density from lattice parameters)."], "structure": {"cell": {"a": 7.861, "b": 13.988, "c": 17.822, "beta": 103.4}, "sites": [["Cs", "4e", 0.0183, 0.182, 0.3698], ["Cs", "4e", 0.1861, 0.6032, 0.4966], ["Cs", "4e", 0.3476, 0.0552, 0.7992], ["Cs", "4e", 0.4096, 0.5832, 0.9046], ["Ge", "4e", 0.2597, 0.1495, 0.1527], ["Te", "4e", 0.0224, 0.2217, 0.6648], ["Te", "4e", 0.0824, 0.0682, 0.5737], ["Te", "4e", 0.1433, 0.5048, 0.699], ["Te", "4e", 0.3414, 0.1595, 0.0216], ["Te", "4e", 0.4402, 0.7065, 0.2608], ["Te", "4e", 0.4887, 0.7052, 0.1123]], "relaxed_in": "r²SCAN+rVV10", "before_relaxation": {"source": "a calculated one from the Materials Project", "space_group": "P2_1/c", "cell": {"a": 8.094, "b": 14.366, "c": 18.309, "beta": 104.23}, "sites": [["Cs", "4e", 0.0208, 0.1746, 0.3735], ["Cs", "4e", 0.1915, 0.6061, 0.4973], ["Cs", "4e", 0.3422, 0.0595, 0.7999], ["Cs", "4e", 0.4131, 0.5901, 0.9], ["Ge", "4e", 0.2596, 0.1467, 0.1531], ["Te", "4e", 0.0241, 0.2273, 0.6656], ["Te", "4e", 0.0794, 0.075, 0.5795], ["Te", "4e", 0.1444, 0.506, 0.6957], ["Te", "4e", 0.3403, 0.1573, 0.025], ["Te", "4e", 0.4441, 0.7006, 0.2572], ["Te", "4e", 0.4936, 0.704, 0.1125]]}}, "notes_on_the_results": {"notes": ["DFT reaches this structure both by itself and after a learned potential has taken the relaxation's first steps. No distortion of lower symmetry was looked for, except any that an order of spins or orbitals brings, so the crystal may be unstable against one.", "The relaxed crystal is itself among the listed phases, one from the Materials Project, and the Materials Project or the COD lists a sample in its space group.", "No moments survive from a start with parallel spins.", "The band gap is indirect, from a point near k = (0.12, 0.01, 0.39) to a point near k = (0.06, 0, −0.36). At their nearest, the two edges' k-points lie 0.09 Å⁻¹ apart. The least direct gap lies at a point near k = (0.08, 0, −0.42). Here k is in the reciprocal axes of the conventional cell."], "on_the_method": {"known_error": "On compounds with a large volume per atom in our tests, it missed measured formation enthalpies by 0.06 eV per atom and volumes by 1.7% on average. Its competing phases and elements may have used any of our builds. Put on one zero, their energies agreed within 0.13 meV per atom in nine of ten, but about one magnetic run in fifty ended in another state."}}, "run_times": {"relaxation_and_ground_state": ["The learned potential PET-MAD, first guess at the structure, which DFT may not use (44 atoms): 14 s on 4 vCPUs (Intel Xeon).", "r²SCAN+rVV10 single point, 3 runs (44 atoms): from 12 s (4 k-points) to 38 s (6 k-points, spin-polarised) on 16 vCPUs, summing to 82 s.", "r²SCAN+rVV10 relaxation, 3 runs (44 atoms): from 36 s (4 k-points, 9 steps) to 2.2 min (6 k-points, 10 steps) on 16 vCPUs, summing to 3.7 min.", "r²SCAN+rVV10 single point with band energies, 4 runs (44 atoms, 6 k-points): from 42 s (bands at 21 k-points) to 77 s (bands at 30 k-points) on 16 vCPUs, summing to 3.7 min.", "r²SCAN+rVV10+SOC single point with band energies (44 atoms, 4 k-points, bands at 16 k-points): 1.7 min on 16 vCPUs (AMD EPYC).", "Together these used 2.8 vCPU-hours."]}}